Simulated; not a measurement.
{"formula": "K3OCl", "space_group": "Pnma", "property": "spin–orbit splittings at the band edges", "method": {"name": "r²SCAN with spin–orbit coupling", "program": "dft", "known_error": "In our tests on 11 semiconductors with no atom heavier than tellurium, r²SCAN's split-off energies were typically 5% under the measured ones (in Carrier and Wei, arXiv:cond-mat/0403409), while its gaps are usually too narrow, and its spin splittings have had only one test against measurement (Sakano et al., arXiv:1205.3005)."}, "notes": ["The bands, and so the gap, were made self-consistent with spin–orbit coupling, with no atom moved.", "The crystal has an inversion, which with time reversal keeps every level twofold, so no band's spins are split.", "The remaining notes are on the crystal's structure and ground state.", "The gap in r²SCAN+rVV10 is typically 20 to 30% too narrow, by our tests."], "caution": "The crystal's structure or ground state is in some doubt; see the notes after the results.", "values": {"r²SCAN_gap_without_the_coupling_eV": 1.58, "r²SCAN_gap_with_the_coupling_eV": 1.57, "valence_top_at": "Γ", "conduction_bottom_at": "Γ", "valence_spin_splitting_meV": 0, "valence_spin_splitting_coefficient_α_eV_Å": 0, "conduction_spin_splitting_meV": 0, "conduction_spin_splitting_coefficient_α_eV_Å": 0}, "structure": {"cell": {"a": 7.265, "b": 10.146, "c": 7.09}, "sites": [["K", "4c", 0.022, 0.25, 0.0721], ["K", "8d", 0.2082, 0.0383, 0.7069], ["O", "4a", 0, 0, 0], ["Cl", "4c", 0.4532, 0.25, 0.9876]], "relaxed_in": "r²SCAN+rVV10", "starting_structure": "a calculated one from the Materials Project"}, "ground_state": {"method": "r²SCAN+rVV10", "program": "dft", "energy_above_hull_meV_per_atom": 23, "magnetic_order": "none"}, "notes_on_the_results": {"notes": ["Without the coupling, neither edge is a threefold level that lies clear of the other bands, so no split-off energy is given.", "The remaining notes are on the crystal's structure and ground state.", "Only estimates put some other structures of this formula higher, so one may still be lower. They rest on stored DFT results in the DFT code's r²SCAN, shifted by a fit to the scale of the DFT code's r²SCAN+rVV10. Only the shift depends on structures that a learned potential relaxed."]}, "run_times": {"this_property": ["r²SCAN single point, 2 runs (20 atoms): 12 s (24 k-points) and 23 s (72 k-points) on 4 vCPUs (AMD EPYC).", "r²SCAN single point with band energies (20 atoms, 24 k-points, bands at 42 k-points): 13 s on 16 vCPUs (AMD EPYC).", "r²SCAN single point with band energies (20 atoms, 24 k-points, bands at 4 k-points): 13 s on 4 vCPUs (AMD EPYC).", "r²SCAN+SOC single point with band energies (20 atoms, 24 k-points, with a search for the band edges over many further k-points): 25 s on 16 vCPUs (AMD EPYC).", "Together these used 13 vCPU-minutes."]}}